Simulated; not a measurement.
{"formula": "C11H11NO3", "space_group": "P-1", "property": "effective masses", "method": {"name": "r²SCAN+rVV10 without spin–orbit coupling or phonons, as the bare bands' conductivity masses, averaged over each edge's carriers at 300 K", "program": "The DFT code and BoltzTraP2 26.3.1"}, "notes": ["A carrier's mass is the harmonic mean over directions.", "The distance to the next band is the least at one k-point, among the states within 0.1 eV of the edge.", "Values are capped at 50 mₑ. A heavier mass is only rough, and the interpolation's noise can make it far too light.", "Coordinates of k are in the reciprocal axes of the conventional cell.", "The remaining notes are on the crystal's structure and ground state.", "In a crystal of molecules, the gap in r²SCAN+rVV10 was typically 35 to 45% narrower than by G₀W₀ in our tests."], "values": {"electron_mass_mₑ": 3.4, "electron_masses_by_direction_mₑ": {"at 6° from [10−1]": 1.6, "at 26° from the normal to the bc plane": 4.8, "at 3° from the normal to the ac plane": 13}, "electron_density_of_states_mass_mₑ": 4.4, "effective_density_of_conduction_states_at_300_K_per_cm3": 2.3e+20, "conduction_bottom_at": "zone-boundary point k = (0.5, 0, 0)", "distance_to_the_next_conduction_band_eV": 0.01, "hole_mass_mₑ": 12, "hole_masses_by_direction_mₑ": {"at 4° from c": 4.8, "at 15° from [1−10]": 47, "at 24° from [110]": "over 50"}, "hole_density_of_states_mass_mₑ": 12, "effective_density_of_valence_states_at_300_K_per_cm3": 1e+21, "valence_top_at": "near k = (0.25, 0.29, 0)", "distance_to_the_next_valence_band_eV": 0.25}, "structure": {"cell": {"a": 5.586, "b": 8.877, "c": 10.276, "alpha": 102.25, "beta": 102.64, "gamma": 100.64}, "sites": [["C", "2i", 0.0043, 0.2407, 0.0075], ["C", "2i", 0.055, 0.4384, 0.7429], ["C", "2i", 0.0504, 0.7132, 0.1204], ["C", "2i", 0.0904, 0.1266, 0.2393], ["C", "2i", 0.1016, 0.7978, 0.4564], ["C", "2i", 0.1574, 0.9207, 0.8535], ["C", "2i", 0.1798, 0.6903, 0.3424], ["C", "2i", 0.2411, 0.2881, 0.0987], ["C", "2i", 0.2378, 0.7734, 0.2369], ["C", "2i", 0.2827, 0.2265, 0.2147], ["C", "2i", 0.3874, 0.6188, 0.4086], ["H", "2i", 0.0538, 0.1536, 0.5876], ["H", "2i", 0.044, 0.729, 0.5256], ["H", "2i", 0.1181, 0.0773, 0.3275], ["H", "2i", 0.2628, 0.8962, 0.5172], ["H", "2i", 0.3153, 0.5472, 0.4722], ["H", "2i", 0.3628, 0.9006, 0.0381], ["H", "2i", 0.3928, 0.3661, 0.078], ["H", "2i", 0.3999, 0.8701, 0.2535], ["H", "2i", 0.4529, 0.5451, 0.3315], ["H", "2i", 0.4516, 0.2862, 0.5249], ["H", "2i", 0.4714, 0.2593, 0.2838], ["O", "2i", 0.1329, 0.4126, 0.8708], ["O", "2i", 0.17, 0.5464, 0.7109], ["O", "2i", 0.3422, 0.0119, 0.838], ["N", "2i", 0.1853, 0.8604, 0.9677]], "relaxed_in": "r²SCAN+rVV10", "starting_structure": "a measured one from the Crystallography Open Database"}, "ground_state": {"method": "r²SCAN+rVV10", "program": "dft", "energy_above_hull_meV_per_atom": 193, "magnetic_order": "none"}, "notes_on_the_results": {"notes": ["Holes, whose edge lies at a point near k = (0.25, 0.29, 0): 4.84 mₑ at 4° from c, 47.4 at 15° from [1−10] and 72 at 24° from [110], with a harmonic mean of 12.4. Their density-of-states mass, with all bands and valleys, is 12.0 mₑ. At the edge's own wavevector, the next band lies 0.43 eV lower. Among the states within 0.1 eV of the edge, that vertical distance falls to about 0.25 eV."], "on_the_method": {"known_error": "We have no test on crystals of molecules or on bands as narrow as its electrons' and holes', whose masses depend strongly on the functional, and whose real carriers often hop as small polarons."}}, "run_times": {"this_property": ["r²SCAN+rVV10 single point with band energies, 6 runs (52 atoms, 24 k-points): from 7 s (bands at 1 k-point) to 30 s (bands at 320 k-points) on 16 vCPUs (AMD EPYC), summing to 2.0 min.", "BoltzTraP2, band interpolation and Boltzmann transport (52 atoms, 4 bands, 513 irreducible k-points): 5 s on 4 vCPUs (Intel Xeon).", "Together these used 33 vCPU-minutes."]}}